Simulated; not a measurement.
{"formula": "SrPd5As3", "space_group": "Cmcm", "property": "optical response and colour of a metal", "method": {"name": "r²SCAN", "program": "dft", "known_error": "In our tests on 21 metals, its reflectance near 633 nm missed the measured one by 4 percentage points in the median, but by 19 to 28 in copper, TiN and AuAl₂, and in an earlier test by 38 in VN."}, "notes": ["The spectrum is that of independent particles, without local fields or spin–orbit coupling. The free electrons' damping isn't calculated, but taken as 0.1 eV. The transitions between bands are smeared by 0.1 eV, and their lifetimes, which would smooth peaks and dips, are left out.", "A reflectance is a flat surface's at normal incidence, and the colour is that of its mirror reflection in daylight. They and ε are means over polarisations. The film is free-standing and has that mean ε, and the sunlight is AM1.5G. The sphere is far smaller than the wavelength, and a value for a range is a mean over photon energy.", "The lowest plasmon is taken as the first energy at which ε₁ rises through zero with an ε₂ under 2, or under 5 if that zero is sharp. The strongest peak of energy loss can lie far higher. Over 8 eV ε₁ often grazes zero, so the plasmon can be many eV wide, and another zero could have counted. Its energy hasn't been tested against measurement."], "structure": {"cell": {"a": 3.955, "b": 13.101, "c": 12.866}, "sites": [["Sr", "4c", 0, 0.1527, 0.25], ["Pd", "4a", 0, 0, 0], ["Pd", "8f", 0, 0.2035, 0.5723], ["Pd", "8f", 0, 0.4453, 0.1453], ["As", "4c", 0, 0.8773, 0.25], ["As", "8f", 0, 0.3837, 0.5433]], "relaxed_in": "r²SCAN", "starting_structure": "a calculated one from the Alexandria database"}, "values": {"unscreened_plasma_energy_of_free_electrons_eV": 2.63, "least_unscreened_plasma_energy_over_polarisations_eV": 2.2, "polarisation_of_plasmon_and_onset": "along a", "lowest_plasmon_eV": 12.74, "interband_onset_eV": null, "reflectance_percent": {"450 nm": 47, "550 nm": 53, "633 nm": 58, "650 nm": 58}, "permittivity_at_633_nm": {"ε1": -5.0, "ε2": 17}, "interband_ε2": {"0.5 eV": 67, "0.75 eV": 43, "1 eV": 36, "1.25 eV": 30, "1.5 eV": 21, "2 eV": 16, "3 eV": 8.5, "5 eV": 6.2}, "plasmonic_quality_−ε1/ε2_at_633_nm": 0.29, "colour_CIELAB": {"L*": 78, "a*": 3, "b*": 6, "C*": 7}, "sunlight_absorbed_by_an_opaque_piece_percent": 43, "daylight_through_a_10_nm_film_percent": 32, "width_of_hyperbolic_range_eV": 0.0, "absorption_of_a_small_sphere_in_water_um2_per_um3": {"400 to 700 nm": 23, "700 to 1350 nm": 5.8}, "mean_interband_ε2_from_800_to_2500_nm": 37}, "ground_state": {"method": "r²SCAN", "program": "dft", "energy_above_hull_meV_per_atom": 14, "magnetic_order": "none"}, "notes_on_the_results": {"notes": ["The free electrons' plasma energy is 2.63 eV (3.2 along a, 2.2 along b and 2.4 along c). The plasmon is given for light polarised along a, where the crystal conducts best. That polarisation's ε₁ first rises through zero at 0.87 eV, but with an ε₂ of 38 that is too damped to count as a plasmon. The lowest zero that is sharp, or has little loss, is the plasmon at 12.74 eV.", "For light polarised along a, the ε₂ of the transitions between bands is already over 1 at 0.3 eV, the lowest energy that is looked at, so no onset is given. A clear window, in which it stays under 1 just above the plasmon, is looked for only where the plasmon lies under 5 eV.", "At 633 nm, depending on the polarisation, it reflects 59% along a, 60% along b and 56% along c, a contrast of 4 points.", "The absorption of a small sphere of it in water has no strong, clear peak between 0.5 and 5 eV, but rises to 53 μm² per μm³ by 5 eV. The sphere's plasmon needs ε₁ near −3.5 and a small ε₂.", "From 1.42 eV to 1.88 eV, ε₁ is negative for one polarisation and positive for another, and that is the widest of several such stretches. But to count as hyperbolic it has to be larger in size than ε₂ in both, and no such range is 0.05 eV wide. Within that stretch it comes nearest at 1.68 eV, where ε is −5.1 + 20i along a, −6.6 + 20i along b and 3.3 + 19i along c."]}, "run_times": {"this_property": ["r²SCAN single point with independent-particle optics (18 atoms, 192 k-points, 304 bands, k·p interpolation between the k-points): 81 s on 16 vCPUs (AMD EPYC)."]}}